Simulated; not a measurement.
{"film": "amorphous In–Ga–Zn oxide (In:Ga:Zn = 1:1:2)", "defect": "an oxygen vacancy", "method": "Plane-wave PAW DFT in VASP 6.6.1, with the potentials In_d, Ga_d_GW, Zn, O and H, at 450 eV, in a periodic amorphous cell of about 72 metal atoms, made self-consistent at the one k-point (¼, ¼, ¼). Each run begins with a rough one in PBEsol, which in a charged cell gives a BRMIX warning, as it starts from neutral atoms. Every run is a single point at a structure that r²SCAN relaxed in our DFT code, in a cell that a learned potential had quenched. A defect's structure is a minimum from a search about one site. It needn't be the lowest there, nor its charge the stable one. The cell has one defect for about 100 O, and a uniform background cancels any charge. Its O are matched to the perfect film's by the least movement, which also names any vacant site, and a distance from the defect is from the nearest of that site and its H. r²SCAN and LAK are meta-GGAs, and HSE06 is a screened hybrid. A quadrupole coupling, as NMR sees it, is C_Q = eQV_zz/h, where V_zz is the largest principal value in size of the electric field gradient at the nucleus, with the atoms at rest and no spin. η is that tensor's asymmetry, from 0 to 1, and near 1 the sign of C_Q means little. Q is 2.85783 for ²H, −25.58 for ¹⁷O, 772 for ¹¹⁵In, 107 for ⁷¹Ga and 122 for ⁶⁷Zn, in mb (Pyykkö, Mol. Phys. 116, 1328, 2018), the last good to 8%. The cores are frozen, so their polarisation is left out. The atoms described are any H, any hydroxyl's O, the nearest metal to any H on metal and, where electrons are trapped, the nearby metal or pair of metals whose spheres gain most s electrons in r²SCAN. Beside an H, those must also match the metals that hold the electrons in our DFT code. If that leaves no O or no metal, the most changed one is added, which is that within 4 Å whose 1s level the defect moves most, up or down. In, Ga and Zn count as bonded to O within 2.65, 2.35 and 2.5 Å, and to H within 2.45, 2.2 and 2.25, and H to O within 1.3.", "film's_making": "The film is modelled by 8 cubic, periodic and stoichiometric cells of 162 atoms, with no surface and no hydrogen of their own. A learned potential cooled each from a melt, at 30 K/ps from 1,900 to 700 K, at no pressure. Most compositions were cooled more slowly, but those like this one then tend to crystallise. r²SCAN relaxed the cells to zero pressure, though a cube keeps a shear stress of about 1 GPa, and aged them: it put a vacancy (neutral, and +2) or a proton at each O, or a hydride beside each metal atom, relaxed, undid that and relaxed again, and kept any form that was over 0.04 eV lower with no O–O or metal–metal bond. A wider search can still find lower ones. A sputtered or ALD film isn't made so, and its structure may differ.", "known_errors": "Against PySCF's r²SCAN with all electrons in 11 small molecules, the gradients at In, Ga and Zn were on average 10 to 12% too small with the usual potentials, and 2 to 4% with semicore ones, which free the next s and p shells. With either they were about 4% too small at O, and 3% too large at H. In four cells of amorphous InGaZnO₄, semicore potentials raised In's by 10%, Ga's by 9% and Zn's by 4%. No value here is corrected for that. In five defects' cells with the usual potentials, a cutoff of 600 eV or four k-points moved an element's in r²SCAN by under 1% on average. No larger cell was tried, and no second code has repeated a film.", "lab_check": "Against seven measured couplings of Zn, Ga and O in crystalline oxides and hydroxides, r²SCAN's median miss was 20%, which misses our bar of 15%, LAK's 20% and HSE06's 18%. r²SCAN's were 20 to 26% too small at three Ga, 43% at the one Zn, and up to 17% too large at three O. With semicore potentials, which we tried afterwards, its median miss was 18%. We found none at In or H, or in a film.", "series": "Quadrupole couplings: oxygen vacancies in amorphous In–Ga–Zn oxide (In:Ga:Zn = 1:1:2)", "cell": {"name": "cell 2, site 126", "atoms_with_no_defect": "In18 Ga18 Zn36 O90", "side_Å": 12.79, "film's_density_g/cm³": 5.67}, "charge": "0", "metals_about_the_vacant_site_in_the_perfect_film": "In3Zn", "atoms_within_4_Å_of_the_defect_or_described_below,_by_their_numbers_in_this_cell,_xyz_in_Å": "the vacant site: 0.00 0.00 0.00; In 3: 0.83 -0.78 -1.40; Zn 58: 1.25 -0.68 1.14; In 2: -2.01 -0.51 0.71; O 96: -0.63 0.31 -2.55; O 94: -2.03 1.72 -0.04; O 137: 0.64 0.17 2.74; In 17: -0.90 2.22 -1.64; O 119: -2.28 -1.62 -1.08; O 77: 3.11 -0.40 0.73; O 122: 2.28 0.50 -2.28; O 131: 0.51 -3.19 -0.88; O 144: 1.10 2.93 -1.33; O 102: 1.34 -2.63 1.89; O 80: -1.94 -2.30 2.06; O 132: -2.67 0.49 2.46; Zn 64: -1.92 -0.97 -3.00; Zn 41: -1.70 3.29 1.37; O 121: 1.66 -1.92 -3.08", "nuclei": [{"nucleus": "¹⁷O of atom 102", "is": "the most changed O within 4 Å", "neighbours_(and_how_many_O_each_metal_has)": "Ga at 1.86 Å (4 O), Zn at 2.09 Å (3 O), In at 2.12 Å (6 O), Zn at 2.13 Å (4 O)", "from_the_defect_Å": 3.5, "in_the_perfect_film": "Ga at 1.87 Å (4 O), Zn at 1.99 Å (3 O), Zn at 2.14 Å (4 O), In at 2.17 Å (6 O)", "moved_from_there_Å": 0.07, "in_the_perfect_film_in_r²SCAN": {"C_Q_MHz": 2.02, "η": 0.97}, "C_Q_MHz": {"r²SCAN": -2.02, "LAK": -1.88, "HSE06": -2.19}, "η": {"r²SCAN": 0.83, "LAK": 0.92, "HSE06": 0.79}}, {"nucleus": "¹¹⁵In of atom 3", "is": "a metal with a share of the trapped electrons", "neighbours": "O at 2.12, 2.16, 2.19 and 2.48 Å; nearest metal Zn at 2.58 Å", "from_the_defect_Å": 1.81, "in_the_perfect_film": "O at 2.08, 2.10, 2.12, 2.12 and 2.13 Å; nearest metal Zn at 3.04 Å", "moved_from_there_Å": 0.36, "s_electrons_gained_in_r²SCAN": 0.13, "in_the_perfect_film_in_r²SCAN": {"C_Q_MHz": 289, "η": 0.28}, "C_Q_MHz": {"r²SCAN": -313, "LAK": -324, "HSE06": -335}, "η": {"r²SCAN": 0.08, "LAK": 0.07, "HSE06": 0.09}}], "other_atoms_within_4_Å": {"columns": "the atom (and its neighbours), its distance from the defect in Å, C_Q in MHz in the perfect film in r²SCAN, the same here in r²SCAN, LAK and HSE06, and η here in r²SCAN", "rows": ["Zn 58 (3 O, was 4 O) 1.82 25.0 -16.1 -15.8 -16.6 0.65", "In 2 (5 O, was 6 O) 2.19 191 -244 -239 -257 0.29", "O 96 (In2Zn2) 2.64 2.16 2.24 2.17 2.33 0.73", "O 94 (In2Zn2) 2.66 -2.19 -3.20 -2.94 -3.50 0.60", "O 137 (In3Zn) 2.82 3.91 3.68 3.41 3.90 0.58", "In 17 (4 O, was 5 O) 2.91 -219 -393 -389 -420 0.62", "O 119 (In3Zn) 3.00 -1.02 -1.71 -1.53 -1.88 0.36", "O 77 (GaZn2, was InGaZn2) 3.22 2.50 3.28 3.03 3.42 0.67", "O 122 (In3) 3.26 2.70 2.21 1.95 2.41 0.61", "O 131 (In2GaZn, was In2Ga) 3.34 5.67 4.05 3.87 4.27 0.37", "O 144 (In2Ga, was In3Ga) 3.40 1.63 2.20 2.02 2.33 0.29", "O 80 (In2Zn2) 3.65 -2.80 -3.05 -2.91 -3.12 0.38", "O 132 (In2Zn2) 3.66 -1.71 2.13 1.96 2.25 0.79", "Zn 64 (4 O) 3.69 -40.1 -36.3 -36.5 -38.3 0.56", "Zn 41 (4 O) 3.95 19.7 21.3 21.7 21.9 0.79", "O 121 (In2GaZn) 3.99 -2.52 -3.00 -2.84 -3.16 0.75"]}, "run_times": ["r²SCAN ground state, with core levels and field gradients, in VASP, 2 runs (161 to 162 atoms): 608 to 943 s each on 16 vCPUs (AMD EPYC).", "LAK ground state, with core levels and field gradients, in VASP (161 atoms): 612 s on 16 vCPUs (Intel Xeon).", "HSE06 ground state, with core levels and field gradients, in VASP (161 atoms): 3,218 s on 16 vCPUs (AMD EPYC)."]}